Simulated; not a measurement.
{"formula": "Ba2Co(SeO3)2Cl2", "space_group": "Pnnm", "property": "orbital make-up of the electronic states", "method": {"name": "r²SCAN+U (U = 2.3 eV on Co), with Löwdin's projections of the states", "program": "our DFT code", "known_error": "In our tests on eleven compounds of Cr to Ni, VASP's U, which acts on other orbitals than our DFT code's, gave the d states 1 to 9 points more of the valence edge, in one made the lowest empty state another band's, and moved the d states' centre up by up to 0.4 eV and the anion's p down by up to 0.6 in the five where those were compared, while another choice of orbitals often changes a share by 10 to 60% of itself."}, "notes": ["Our DFT code projects the states on free atoms' orbitals, made orthogonal by Löwdin's method, and our own script averages over energy, so counts and shares are approximate.", "A shell's centre is the mean energy of the middle 80% of its filled states, over all its element's atoms, and its marks are the means around their 10% and 90% points. Its count includes its share of the bonds, so a formally empty shell has one too.", "What a shell has below the lowest energy that is counted, as in the 2s bands of N, O and F, is left out, so its count can be short.", "Energies are from the valence-band top, and states are counted down to −12 eV, or −17 for Ba 5p. A shell may have gaps between its marks, so its centre is a mean and needn't be a level. Weight in a distant band can pull a mark far out, and the centre too.", "The U lowers the filled states of the shell that it acts on and raises the empty ones, so these figures depend on its size.", "The shares of the highest filled and the lowest empty state are means over any states that are degenerate with them. Those within 0.3 eV can differ, since a flatter band nearby can outweigh that state.", "The rest of the states lies in shells that aren't named, such as most elements' outer s, or in no orbital, as between the atoms. Most metals' empty p shells aren't projected on, so their neighbours' counts and shares take in part of that weight.", "The empty d shell of Ba is projected on for the shares, and not for the counts.", "The d shell of Ba is wide enough to take in part of the neighbours' states, so its weight in the filled states can be too high.", "These states are calculated without spin–orbit coupling, which would split Ba 5p and Se 4p.", "The remaining notes are on the crystal's structure and ground state.", "In our tests on oxides, the gap in r²SCAN with a U missed measured ones by 0.5 eV on average, and was about as often too wide as too narrow.", "r²SCAN+U can choose the wrong magnetic order, or give one to a crystal that really has none."], "caution": "The crystal's structure or ground state is in some doubt; see the notes after the results.", "values": {"filled_shells": {"Ba 5p": {"electrons_per_atom": 6.0, "centre_eV": -10.81, "lower_mark_eV": -11.3, "upper_mark_eV": -9.9}, "Co 3d": {"electrons_per_atom": 7.2, "centre_eV": -2.28, "lower_mark_eV": -4.7, "upper_mark_eV": -0.1}, "Se 4p": {"electrons_per_atom": 2.1, "centre_eV": -4.96, "lower_mark_eV": -6.6, "upper_mark_eV": -1.4}, "Cl 3p": {"electrons_per_atom": 5.7, "centre_eV": -1.54, "lower_mark_eV": -3.0, "upper_mark_eV": -0.5}, "O 2p": {"electrons_per_atom": 5.0, "centre_eV": -2.81, "lower_mark_eV": -6.3, "upper_mark_eV": -0.8}}, "shares_within_0.3_eV_of_the_valence_band_top_percent": {"Co 3d": 48, "O 2p": 34, "Cl 3p": 12, "Se 4p": 2, "Ba 5d": 1, "the rest": 3}, "shares_within_0.3_eV_of_the_conduction_band_bottom_percent": {"Co 3d": 93, "O 2p": 3, "Se 4p": 1, "Ba 5d": 1, "the rest": 1}, "shares_of_the_highest_filled_state_percent": {"Co 3d": 54, "O 2p": 22, "Cl 3p": 17, "Se 4p": 4, "Ba 5d": 1, "the rest": 3}, "shares_of_the_lowest_empty_state_percent": {"Co 3d": 92, "O 2p": 3, "Se 4p": 2, "Ba 5d": 1, "the rest": 2}}, "structure": {"cell": {"a": 6.781, "b": 12.687, "c": 5.398}, "sites": [["Ba", "4g", 0.2981, 0.269, 0], ["Co", "2a", 0, 0, 0], ["Se", "4g", 0.2459, 0.5728, 0], ["Cl", "4g", 0.3218, 0.897, 0], ["O", "4g", 0.0881, 0.6745, 0], ["O", "8h", 0.1005, 0.1086, 0.2599]], "relaxed_in": "r²SCAN+U (U = 2.3 eV on Co)", "starting_structure": "a measured one from the Crystallography Open Database"}, "ground_state": {"method": "r²SCAN+U", "program": "our DFT code", "energy_above_hull_meV_per_atom": 0, "magnetic_order": "antiferromagnetic"}, "notes_on_the_results": {"notes": ["The highest energy at which Ba 5p holds most of the states is −10.31 eV, with no empty range between that and the next filled states.", "The remaining notes are on the crystal's structure and ground state.", "The electrons with a U may settle in several states, and this is the lowest that a search found in this cell."]}, "run_times": {"this_property": ["Our DFT code, r²SCAN+U single point with density of states, 2 runs (52 atoms, 36 k-points, 240-point k-mesh for the density of states, spin-polarised): 9.3 to 10 min each on 16 vCPUs (AMD EPYC).", "Of these, the runs added for the analysis of the shells (methods run: r²SCAN+U) used 2.7 vCPU-hours.", "Of these, the runs added for the analysis of the band edges (methods run: r²SCAN+U) used 2.5 vCPU-hours.", "A calculation may also rest on runs that weren't added for it."]}}